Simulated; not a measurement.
{"formula": "LaAg4Au", "space_group": "F-43m", "property": "Mössbauer parameters", "of": {"nucleus": "197Au"}, "method": {"name": "r²SCAN", "program": "dft", "known_error": "In our tests on ten salts, and no alloy, its splittings missed the measured ones by 0.4 mm/s on average, and by as much where they were small."}, "notes": ["The parameters are for atoms at rest. They are calculated with harder PAW data than usual. Velocities are for the γ ray of 77.3 keV.", "The values leave out spin–orbit coupling."], "values": {"sites": {"Au": {"isomer_shift_mm_per_s": null, "quadrupole_splitting_mm_per_s": 0}}}, "structure": {"cell": {"a": 7.858}, "sites": [["La", "4a", 0, 0, 0], ["Ag", "16e", 0.6241, 0.6241, 0.6241], ["Au", "4c", 0.25, 0.25, 0.25]], "relaxed_in": "r²SCAN", "starting_structure": "a calculated one from the Alexandria database"}, "ground_state": {"method": "r²SCAN", "program": "dft", "energy_above_hull_meV_per_atom": 44, "magnetic_order": "none"}, "notes_on_the_results": {"notes": ["At Au the isomer shift comes out as +2.40 mm/s.", "By Löwdin's projections, Au's d orbitals hold 9.73 electrons. These counts move charge from anions to cations, so they compare only between sites with like neighbours, and to about 0.03 electron.", "The isomer shift is against a source in Pt, from the density at the nucleus by a straight line that is fitted to the measured shifts of 12 sites. It misses those by nearly a fifth of their range, so the shift isn't given as a value."]}, "run_times": {"this_property": ["r²SCAN single point with electric field gradients, 2 runs (6 atoms, 800 eV cutoff): 73 s (12×12×12 k-mesh) and 1.9 min (15×15×15 k-mesh) on 4 vCPUs (Intel Xeon).", "r²SCAN single point (6 atoms, 9×9×9 k-mesh): 19 s on 4 vCPUs (Intel Xeon).", "Together these used 14 vCPU-minutes."]}}